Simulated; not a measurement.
{"formula": "Ac3MnAlS7", "space_group": "P6_3", "property": "magnetic ordering temperature, exchange couplings and magnons", "method": {"name": "r²SCAN linear response, with a classical Monte Carlo", "program": "The DFT code and UppASD 6.0.2"}, "notes": ["These values belong to the calculated collinear order, which may well not be the real one, and another order would have others.", "The spins are turned slightly, with all the electrons free to relax, and the energy is mapped on E = −Σ J e·e over pairs of unit vectors, so a positive J favours parallel spins.", "The magnons are from linear spin-wave theory without anisotropy.", "The Curie–Weiss temperature is much rougher than an ordering temperature, and can have the wrong sign where couplings compete.", "A coupling's neighbours are the number of such pairs that an atom of its first site has, on average.", "With the same couplings, quantum spins S would have mean-field and Curie–Weiss temperatures (S + 1)/S times as large as these classical ones.", "The values leave out spin–orbit coupling.", "The remaining notes are on the crystal's structure and ground state.", "r²SCAN can choose the wrong magnetic order, or give one to a crystal that really has none."], "caution": "Some of these results are doubtful; see the notes after them.", "structure": {"cell": {"a": 10.643, "c": 6.07}, "sites": [["Mn", "2a", 0, 0, 0], ["Al", "2b", "1/3", "2/3", 0.1556], ["Ac", "6c", 0.1309, 0.3736, 0.7344], ["S", "2b", "1/3", "2/3", 0.5202], ["S", "6c", 0.0793, 0.2273, 0.2546], ["S", "6c", 0.1105, 0.5911, 0.0153]], "relaxed_in": "r²SCAN", "starting_structure": "a guess, made by putting other elements into another crystal's structure, and relaxing or resizing it with learned potentials"}, "values": {"neel_temperature_K": null, "mean_field_temperature_K": 322, "curie_weiss_temperature_K": -325, "model_keeps_the_order": true, "magnon_bandwidth_meV": 34, "fastest_magnon_speed_km_per_s": 16, "slowest_magnon_speed_km_per_s": 0.6, "mean_spins_with_what_they_induce_μB": {"Mn": 4.94}, "chief_couplings": [{"pair": "Mn–Mn", "distance_Å": 3.04, "neighbours": 2, "spins": "opposed", "J_meV": -41.5}, {"pair": "Mn–Mn", "distance_Å": 6.07, "neighbours": 2, "spins": "parallel", "J_meV": -0.2}, {"pair": "Mn–Mn", "distance_Å": 9.11, "neighbours": 2, "spins": "opposed", "J_meV": -0.38}]}, "ground_state": {"method": "r²SCAN", "program": "dft", "energy_above_hull_meV_per_atom": 0, "magnetic_order": "antiferromagnetic"}, "notes_on_the_results": {"notes": ["In this calculation it is an insulator.", "All of one atom's couplings add up to: Mn +83.2 meV. In such a sum each counts as positive where it favours this order. The model fades them out between 7 and 14 Å, and each sum is of the faded ones, though the chief couplings are given whole. In the model, parallel spins lie 84 meV per spin above this order, with the structure held.", "In the model this order is stable against every small turn, so no spiral, canting or other order lies lower.", "In a classical Monte Carlo (UppASD) it orders at 12 K, against 322 K in mean field. Its couplings of over a twentieth of the strongest join the spins only into chains. The Monte Carlo's figure then rests on what little holds the order together, and on the shape of the sample that was simulated, so it isn't given as a value. Whether and where the real crystal orders would also depend on quantum fluctuations and on the anisotropy, which is left out.", "The response is on a k-mesh of 45 points, with a smearing of 0.05 eV.", "For Cr, Mn, Fe and Ni, r²SCAN's couplings are usually too strong (judging by Alaei et al., arXiv:2504.15764). Classical spins order too low, which partly hides that in the temperature.", "The remaining notes are on the crystal's structure and ground state.", "Without a U, the gap in r²SCAN of a compound with moments on an open d shell can be several times too narrow."]}, "run_times": {"this_property": ["r²SCAN single point (24 atoms, 45 k-points, spin-polarised, light settings): 34 s on 16 vCPUs (AMD EPYC).", "r²SCAN single point with exchange couplings (24 atoms, 45 k-points, spin-polarised): 3.1 min on 16 vCPUs (Intel Xeon).", "UppASD, classical Heisenberg Monte Carlo temperature scan with the model's ground state and spin waves (2 spins and 38 couplings per cell, supercells of some thousands of spins): 2.6 min on 2 vCPUs (AMD EPYC).", "Together these used 64 vCPU-minutes."]}}